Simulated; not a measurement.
{"formula": "AgAuP4", "space_group": "Cmmm", "property": "electric field gradients and quadrupole couplings", "method": {"name": "r²SCAN", "program": "dft", "known_error": "These runs use's own PAW data, which differ from the ground state's."}, "notes": ["The gradients are for atoms at rest. Vzz is the tensor's principal value of largest size. A coupling is the size of eQVzz/h, for the isotope's tabulated quadrupole moment Q (Stone, IAEA, INDC(NDS)-0833, 2021).", "Spin–orbit coupling is left out, which can move the gradients at and beside Au. In our tests it moved some heavy elements' by next to nothing, and Bi's in Bi₂Se₃ by over half."], "caution": "Some of these results are doubtful; see the notes after them.", "values": {"sites": {"Ag": {"Vzz_1e21_V_per_m2": 17.6, "asymmetry": 0.13}, "Au": {"Vzz_1e21_V_per_m2": 41.3, "asymmetry": 0.0, "Vzz_axis": "along a", "isotope": "197Au", "quadrupole_coupling_size_MHz": 546, "highest_NQR_line_MHz": 273}, "P": {"Vzz_1e21_V_per_m2": -5.33, "asymmetry": 0.34}}}, "structure": {"cell": {"a": 3.247, "b": 9.308, "c": 7.795}, "sites": [["Ag", "2a", 0, 0, 0], ["Au", "2d", 0, 0, 0.5], ["P", "8n", 0, 0.172, 0.2623]], "relaxed_in": "r²SCAN", "starting_structure": "a calculated one from the Alexandria database"}, "ground_state": {"method": "r²SCAN", "program": "dft", "energy_above_hull_meV_per_atom": 64, "magnetic_order": "none"}, "notes_on_the_results": {"notes": ["By Löwdin's projections in the DFT code, Au's d orbitals hold 9.50 electrons, and dxy + dx²−y² − (dxz + dyz)/2 − dz² is −0.26, with z along the axis of Vzz. These counts move charge from anions to cations, so they compare only between sites with like neighbours, and to about 0.03 electron. A positive imbalance makes Vzz more positive, but uneven p orbitals, which aren't counted, often outweigh it.", "The gradient at Au is less sure than the known error says. Those of linear gold(I) were 11 to 38% too small, and those of square-planar gold(III) up to 1.9 mm/s off, most of all where the measured one is near zero.", "At Ag and P, a coarser mesh of k-points may change the gradient by up to a quarter, or by 0.04 × 10²¹ V/m² where it is small."]}, "run_times": {"this_property": ["r²SCAN single point with electric field gradients (6 atoms, 3,456 k-points): 36 s on 4 vCPUs (Intel Xeon).", "r²SCAN single point with electric field gradients on a coarser k-mesh as a check (6 atoms, 1,680 k-points): 26 s on 4 vCPUs (Intel Xeon).", "r²SCAN single point (6 atoms, 800 k-points): 19 s on 4 vCPUs (AMD EPYC).", "Together these used 5.4 vCPU-minutes."]}}